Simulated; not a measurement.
{"formula": "La2O3", "space_group": "Ia-3", "property": "a dopant's or impurity's charge states, levels and formation energy", "of": {"defect": "C on La's site", "site": ["La", "24d", 0.2789, 0, 0.25]}, "series": ["Guests on La's site in La2O3 (Ia-3)", "C on La's site in different crystals"], "results": {"r²SCAN": {"method": {"name": "r²SCAN supercell at one k-point, searched from several starting structures in PBEsol, corrected for its size, and set against HSE06's band edges, with the energies of the states that are stable or nearly so from a larger supercell of 160 atoms", "program": "VASP 6.6.1 for the supercells and the alignment of the band edges, and our DFT code for the host's permittivities, gap in HSE06 and competing phases, with our own scripts for the search, the relaxations and the size correction", "known_error": "As it's run here, 16 levels of single donors were 0.12 eV from measured ones on average, or 39% of their mean depth. It gave no value for 4 more, which may be the harder ones. The tests of the method as it's run here weren't blind: the calculation, and our rules for which values count, were refined after results on those cases had been seen, though nothing was fitted to them. With earlier builds and no larger supercell, a blind test missed our pass mark on 20 donors, whose depths were 0.15 eV from measured ones on average (75% of the mean depth). Formation energies were checked only for 8 interstitial 3d metals in Si, and were 0.43 eV (16%) from measured ones on average, and mostly too low.", "formation_energies": "They are VASP's, all lowered by 0.27 eV, which is our DFT code's difference from it on single points at a charge of +1, each with its own elements. That is because VASP's PAW files here are lighter. At a charge of −1 the shifted energy still lies about 0.10 eV below our DFT code's."}, "values": {"host_band_gap_in_HSE06_eV": 4.92, "stable_charges": [1, -1], "transition_levels": [{"charges": "+1/-1", "above_valence_band_eV": 3.37, "below_conduction_band_eV": 1.56}], "formation_energy_with_fermi_level_at_valence_band_top_eV": {"+1": 0.27, "-1": 7.01}, "formation_energy_with_fermi_level_in_mid_gap_eV": 2.73, "growth_for_these_energies": {"favours_the_defect": "most", "chemical_potentials_from_elements_at_0_K_eV": {"C": 0.0, "La": -4.7}, "in_equilibrium_with": ["elemental C", "solid La₂O₂(CO₃) from the Materials Project"]}}, "bader_charges": {"method": "Bader's partition of r²SCAN's density in our DFT code, on VASP's structures and spins, in units of e. They are usually much smaller than formal charges.", "by_the_cell's_charge": {"+1": {"guest": 2.32, "atom_that_it_replaces": 2.1, "nearest_neighbours": [{"element": "O", "count": 3, "mean_charge": -1.33, "in_the_perfect_crystal": -1.4}]}, "−1": {"guest": 1.13, "atom_that_it_replaces": 2.1, "nearest_neighbours": [{"element": "O", "count": 2, "mean_charge": -1.34, "in_the_perfect_crystal": -1.4}]}}}, "second_code": {"method": "Our DFT code repeated the stable states in r²SCAN as single points on VASP's structures and spins, with its own PAW files and its own energies of the elements. It then searched each for a lower electronic state, with the spin free and the atoms held. The structures, the band edges, any change in a larger supercell and any hydrogen-like estimate are taken from the first calculation, so those aren't checked.", "levels_above_valence_band": {"(+1/−1)": {"VASP_eV": 3.37, "dft_eV": 3.42, "difference_as_percent_of_the_gap": 1.0}}, "formation_energy_from_the_elements_in_mid_gap": {"VASP_eV": 7.7, "dft_eV": 7.43, "difference_as_percent": -3.4}, "search_by_charge": {"+1": "It found no state more than 0.05 eV lower.", "−1": "It found no state more than 0.05 eV lower."}}, "g0w0": {"method": "Our DFT code ran G₀W₀ from r²SCAN, without spin–orbit coupling, on the host's own cell, with a k-mesh of 2×2×2, and on the defect's closed shells, with the supercell's 80 sites and one k-point. A closed shell's quasiparticle gives the level with the atoms held, and our own code corrects that for the cell's size, taking its charge as a point. VASP's energy of the relaxation that follows is added where an electron leaves, and subtracted where one arrives. A level that takes several electrons at once is the mean of its steps. These levels weren't converged in the cell's size or checked against measurements, and a d or f level can depend strongly on the functional from which G₀W₀ starts.", "host's_gap_eV": 5.26, "levels": {"(+1/−1)": {"r²SCAN's_level_as_percent_of_HSE06's_gap": 68, "G₀W₀'s_level_above_its_valence_band_eV": 3.62, "as_percent_of_its_gap": 69, "steps": [{"from_charge": 1, "to_charge": 0, "G₀W₀'s_level_with_the_atoms_held_eV": 4.93, "r²SCAN's_relaxation_energy_eV": 0.65, "change_in_a_larger_supercell_eV": -0.04}, {"from_charge": -1, "to_charge": 0, "G₀W₀'s_level_with_the_atoms_held_eV": 1.0, "r²SCAN's_relaxation_energy_eV": 2.03, "change_in_a_larger_supercell_eV": -0.03}]}}}}, "HSE06": {"method": {"name": "HSE06 supercell at one k-point, with the atoms relaxed from where r²SCAN left them after a search in PBEsol, and corrected for its size, with r²SCAN's changes of energy in a larger supercell of 160 atoms", "program": "Our DFT code, after the semilocal runs in VASP 6.6.1, with our own scripts for the search, the relaxations and the size correction", "known_error": "As it's run here, 19 levels of single donors were 0.10 eV from measured ones on average, or 32% of their mean depth. It gave no value for 1 more, which may be the harder ones. The tests of the method as it's run here weren't blind: the calculation, and our rules for which values count, were refined after results on those cases had been seen, though nothing was fitted to them. With an earlier build of VASP, no larger supercell and the atoms held, a blind test missed our pass mark on 20 donors, whose depths were 0.13 eV from measured ones on average (59% of the mean depth)."}, "values": {"host_band_gap_eV": 4.94, "stable_charges": [1, -1], "transition_levels": [{"charges": "+1/-1", "above_valence_band_eV": 3.56, "below_conduction_band_eV": 1.39}]}}, "DD-RSH-CAM": {"method": {"name": "DD-RSH-CAM supercell at one k-point, with the atoms relaxed from where r²SCAN left them after a search in PBEsol, and corrected for its size, with r²SCAN's changes of energy in a larger supercell of 160 atoms", "program": "Our DFT code, after the semilocal runs in VASP 6.6.1, with our own scripts for the search, the relaxations and the size correction", "known_error": "As it's run here, 20 levels of single donors were 0.15 eV from measured ones on average, or 50% of their mean depth, and mostly too deep. The tests of the method as it's run here weren't blind: the calculation, and our rules for which values count, were refined after results on those cases had been seen, though nothing was fitted to them. With an earlier build of VASP, no larger supercell and the atoms held, a blind test missed our pass mark on 17 donors, whose depths were 0.19 eV from measured ones on average (79% of the mean depth)."}, "values": {"host_band_gap_eV": 6.22, "stable_charges": [1, -1], "transition_levels": [{"charges": "+1/-1", "above_valence_band_eV": 4.63, "below_conduction_band_eV": 1.58}]}}}, "agreement": "The functionals r²SCAN, HSE06 and DD-RSH-CAM agree that this defect can turn positive (a donor level) or negative (an acceptor level), and that it is stable at a charge of +1 and −1. A level counts here however deep it is, and needn't dope the crystal. The one level that can be compared is (+1/−1): r²SCAN, HSE06 and DD-RSH-CAM put it 68%, 72% and 74% of the way up their gaps, and differ by 6% of the gap. These results aren't independent: the hybrids start from r²SCAN's structures and spins, or from each other's, and try no other charge, and r²SCAN takes HSE06's band edges.", "formation_energy_from_the_elements_in_mid_gap": {"about": "The guest comes from its element at 0 K, and any atom that it replaces returns to its own, so no compound limits their chemical potentials. The Fermi level is in the middle of HSE06's gap, and each method has its own lowest charge there. The elements have r²SCAN's structures and magnetic orders in each method, but for weak moments and moves worth under 0.05 eV, and any change that r²SCAN found in a larger supercell is added in each. Unless it's noted otherwise, the r²SCAN and rev-vdW-DF2 values are VASP's, shifted by our DFT code's difference from it on single points in r²SCAN. The HSE06 value comes from the same code and supercells as its levels, with no dispersion forces. The rev-vdW-DF2 value comes from single points in VASP on r²SCAN's structures and spins, at each charge within 0.5 eV of the lowest in r²SCAN. HSE06's and rev-vdW-DF2's formation energies haven't been checked against measurements. HSE06's value rests on elemental La, and a hybrid is poorly suited to a metal with partly filled d bands. The shift of VASP's values is 0.27 eV downwards.", "r²SCAN": {"program": "VASP, shifted towards our DFT code", "charge": 1, "energy_eV": 7.43}, "HSE06": {"program": "our DFT code", "charge": 1, "energy_eV": 6.9, "by_charge_with_fermi_level_at_valence_band_top_eV": {"+1": 4.43, "−1": 11.54}}, "rev-vdW-DF2": {"program": "VASP, shifted towards our DFT code", "charge": 1, "energy_eV": 7.38}, "agreement": {"on_the_sign": "they agree", "spread_eV": 0.53, "spread_as_percent_of_the_mean_size": 7}}, "explaining_quantities": {"about": "These are for the first supercell, and the charges that came out stable, except those whose energy is only an estimate. Each functional relaxes from the last one's structure, and stops once it's predicted to gain under 8 meV more (16 in r²SCAN, after its first step), so distances may be a few hundredths of an Å off its own minimum, or still the last one's. One k-point can split bonds that should be equal, by as much as 6% for a soft centre in a narrow gap, and so a splitting of that size doesn't show a real distortion. A guest's move off its site may be false too. Orbitals are Kohn–Sham ones at the supercell's one k-point, which misses the band edges, and count from that functional's own valence-band top with no correction for the cell's charge, so they aren't transition levels. The nearest atoms needn't all be bonded.", "host_band_edges_on_r²SCAN's_structure_with_the_mean_potentials_aligned": {"r²SCAN": {"valence_band_top_eV": 0.0, "conduction_band_bottom_eV": 3.9}, "HSE06": {"valence_band_top_eV": -0.68, "conduction_band_bottom_eV": 4.25}}, "host_static_permittivity_in_r²SCAN_principal_values": [17.3, 17.3, 17.3], "r²SCAN": {"moments_and_shares": "within VASP's atomic spheres", "nearest_atoms_of_the_replaced_atom_Å": {"O": [2.42, 2.42, 2.42, 2.42, 2.5, 2.5]}, "by_charge": {"+1": {"nearest_atoms_Å": {"O": [1.29, 1.29, 1.3, 3.37], "La": [3.08, 3.11]}, "guest_off_its_site_Å": 1.57, "largest_move_of_a_host_atom_Å": 2.31, "the_cell's_moment_μB": 0, "highest_filled_orbital": {"eV": 0.09, "percent_on_the_guest": 0}, "lowest_empty_orbital": {"eV": 3.76, "percent_on_the_guest": 1}}, "-1": {"nearest_atoms_Å": {"O": [1.3, 1.3, 3.13], "La": [2.8, 2.88, 3.6]}, "guest_off_its_site_Å": 1.88, "largest_move_of_a_host_atom_Å": 0.61, "the_cell's_moment_μB": 0, "highest_filled_orbital": {"eV": 0.89, "percent_on_the_guest": 32}, "lowest_empty_orbital": {"eV": 4.17, "percent_on_the_guest": 2}}}}, "HSE06": {"moments_and_shares": "Hirshfeld's and Voronoi's, in our DFT code", "nearest_atoms_of_the_replaced_atom_Å": {"O": [2.42, 2.42, 2.42, 2.43, 2.5, 2.5]}, "by_charge": {"+1": {"nearest_atoms_Å": {"O": [1.29, 1.28, 1.29, 3.36], "La": [3.06, 3.1]}, "guest_off_its_site_Å": 1.6, "largest_move_of_a_host_atom_Å": 2.32, "the_cell's_moment_μB": 0, "highest_filled_orbital": {"eV": 0.07, "percent_on_the_guest": 0}, "lowest_empty_orbital": {"eV": 4.76, "percent_on_the_guest": 1}}, "-1": {"nearest_atoms_Å": {"O": [1.3, 1.3, 3.11], "La": [2.78, 2.87, 3.59]}, "guest_off_its_site_Å": 1.91, "largest_move_of_a_host_atom_Å": 0.61, "the_cell's_moment_μB": 0, "highest_filled_orbital": {"eV": 1.0, "percent_on_the_guest": 44}, "lowest_empty_orbital": {"eV": 5.24, "percent_on_the_guest": 1}}}}, "DD-RSH-CAM": {"moments_and_shares": "Hirshfeld's and Voronoi's, in our DFT code", "nearest_atoms_of_the_replaced_atom_Å": {"O": [2.41, 2.41, 2.43, 2.43, 2.49, 2.49]}, "by_charge": {"+1": {"nearest_atoms_Å": {"O": [1.27, 1.27, 1.27, 3.32], "La": [3.04, 3.08]}, "guest_off_its_site_Å": 1.66, "largest_move_of_a_host_atom_Å": 2.37, "the_cell's_moment_μB": 0, "highest_filled_orbital": {"eV": 0.07, "percent_on_the_guest": 0}, "lowest_empty_orbital": {"eV": 6.05, "percent_on_the_guest": 1}}, "-1": {"nearest_atoms_Å": {"O": [1.28, 1.28, 3.09], "La": [2.77, 2.87, 3.57]}, "guest_off_its_site_Å": 1.95, "largest_move_of_a_host_atom_Å": 0.64, "the_cell's_moment_μB": 0, "highest_filled_orbital": {"eV": 1.23, "percent_on_the_guest": 47}, "lowest_empty_orbital": {"eV": 6.54, "percent_on_the_guest": 0}}}}}, "structure": {"host": {"relaxed_in": "r²SCAN", "relaxed_by": "our DFT code", "cell": {"a": 11.379}, "sites": [["La", "8a", 0, 0, 0], ["La", "24d", 0.2789, 0, 0.25], ["O", "48e", 0.102, 0.1393, 0.6285]], "starting_structure": "a calculated one from the Materials Project"}, "defect_in_r²SCAN": {"supercell_vectors_Å": [[0.0, 0.0, -11.379], [0.0, 11.379, 0.0], [11.379, 0.0, 0.0]], "the_16_nearest_atoms_from_the_guest_by_charge_Å": {"+1": [["O", -0.15, 0.34, 1.23], ["O", -0.15, -1.22, -0.41], ["O", 0.19, 0.93, -0.89], ["La", -1.65, -0.23, -2.59], ["La", -1.7, 2.55, 0.52], ["O", -2.91, 1.28, -1.12], ["La", -1.72, -0.44, 3.18], ["La", -1.7, -3.25, 0.04], ["O", 3.05, 1.46, 1.82], ["O", -2.86, -1.97, 1.68], ["O", -3.16, 1.11, 1.94], ["O", -3.15, -1.79, -1.39], ["O", 3.05, -2.09, -1.29], ["La", 1.01, 2.87, -2.57], ["La", 1.28, 2.16, 3.11], ["O", -0.06, 1.15, -3.85]], "-1": [["O", 0.09, 0.29, 1.26], ["O", 0.1, -1.25, -0.35], ["La", -1.36, -0.25, -2.43], ["La", -1.39, 2.45, 0.61], ["O", -2.67, 1.28, -1.02], ["La", -1.42, -3.3, 0.12], ["La", -1.41, -0.49, 3.27], ["O", 2.97, 1.27, -1.64], ["O", -2.87, -1.84, -1.28], ["O", -2.87, 1.04, 2.05], ["O", -2.55, -2.03, 1.79], ["O", 0.19, 1.09, -3.69], ["O", -0.27, 3.77, -1.02], ["La", -3.89, -0.39, 0.38], ["La", 1.48, 2.76, -2.46], ["La", 1.56, -2.91, -2.45]]}}}, "notes": {"on all the methods": ["Charges from +1 to −1 were calculated, in a supercell of 80 atoms whose images lie 11.4 Å apart. There, at one mean-value k-point, away from Γ, VASP relaxed 75 defect structures with PBEsol, and then, with r²SCAN, the best at each charge that the defect held. A relaxation stops, often at its first step in the second functional, once it is predicted to gain under 4 meV more in the first or 8 meV in the second (16 after its first step), and that gain is counted. One that runs out of steps may have up to 50 meV left. The size correction (after Kumagai and Oba) uses a static permittivity of 17.3. Of the structures in PBEsol, 24 began from random distortions on the reported site, at charges of +1 and −1. Where PBEsol left other forms near the best there, the lowest few were relaxed in r²SCAN too. Last, three in PBEsol began from the best structure of a nearby charge. That stage found no clearly lower state that is counted. Each of two sites of La had its own search through the charges. The numbers here are for the site La2, on which the defect costs least in r²SCAN, to within 0.05 eV, at a charge of −1.", "Much of the conduction-band bottom lies on La, whose 4f levels r²SCAN misplaces, so the defect's levels are less sure than usual.", "The levels on the other site are only for information, and are from r²SCAN's energies in the first supercell, counted from HSE06's valence-band top. On La1 it costs 0.23 eV more in mid-gap, and has (+1/−1) unsettled at 3.77 eV; (−1/−3) at 4.12 eV; (−3/−4) at 4.58 eV; (−4/−5) at 4.80 eV. So a lower state on another site may have been missed.", "Only the nearest neighbours are listed, so longer bonds may be left out.", "An element's sites are numbered in the order in which the structure lists them.", "Every value leaves out spin–orbit coupling, which in r²SCAN hardly changes the host's gap.", "The host was relaxed with its symmetry kept. On a coarser k-mesh that both codes took, VASP's gap with the supercell's PAW files differs from our DFT code's in HSE06 by +0.018 eV (+0.4%), and in DD-RSH-CAM by −0.001 eV (+0.0%).", "DD-RSH-CAM's share of exact exchange comes from the electronic permittivity in r²SCAN, and wasn't made self-consistent. Fitted to the screening in the random-phase approximation on r²SCAN's bands, its inverse range is 1.35 Å⁻¹.", "The search can still miss a lower structure. In 91 settled defects of a random sample, twelve further random starting structures at each charge that they held lowered the least energy at some Fermi level by over 0.1 eV in 11, in r²SCAN's first supercell. The median of those falls was 0.4 eV (17% of the gap), and the largest 1.9 eV. Counting unstable charges too, 27 of 424 states fell by over 0.1 eV. This record's values include no such further random structures.", "To scale any error here, 0.1 eV is 2% of this crystal's gap in HSE06. The tests and other runs of ours that the methods' notes cite mostly used earlier builds of the programs."], "on r²SCAN": ["Aligned by the mean electrostatic potential, HSE06's valence-band top lies 0.67 eV below r²SCAN's, and its conduction-band bottom 0.35 eV above r²SCAN's, whose gap is 3.90 eV with the supercell's settings. Unless it is said below, a deep level stays put while those edges move, so its depth changes by that edge's shift.", "With r²SCAN, VASP also relaxed the states that are stable or nearly so in a larger supercell, of 160 atoms whose images lie 16.1 Å apart, and corrected them likewise. That changed their energies by +0.09 eV at +1, +0.05 eV at 0, +0.02 eV at 0 with the electron trapped and +0.01 eV at −1. The results include those changes, while the structures and the relaxation that follows a capture are the first cell's. Any other charge takes the change of the nearest one that was repeated without a trapped carrier. Counting from the valence-band top, the first cell alone gave (+1/−1) at 3.41 eV.", "The level (+1/−1) takes more than one electron at once (negative U), and there the charge 0 lies 0.47 eV higher with its electron self-trapped (and its self-interaction taken out).", "At a charge of +1, it has 3 O at 1.29 Å, where La had 6 O at 2.42 to 2.50 Å (of which 3 O are now 3.84 to 4.13 Å away), and lies 1.6 Å off the site, and one O atom has moved 2.3 Å off its site. At a charge of −1, it has 2 O at 1.30 Å, where La had 6 O at 2.42 to 2.50 Å (of which 4 O are now 3.62 to 4.38 Å away), and lies 1.9 Å off the site.", "The following capture's numbers are only for information, and aren't settled, since one of its two states is never stable. At a charge of 0 the defect can capture a hole from the valence-band top, which frees 3.83 eV. The atoms then move, by 2.2 amu^½ Å in mass-weighted distance, and give 0.67 eV to phonons, so the emission peaks at 3.17 eV. Of that relaxation, 0.30 eV is the correction for the cell's size, mostly for the ions' polarisation beyond it. The motion and its forces are only those within the cell. By the forces that set off that motion, the phonons' mean energy is 51 meV, and so the Huang–Rhys factor is 13. That makes the band 0.44 eV wide at half its height in the cold, and 0.50 eV at 300 K. The two states' parabolas cross 3.7 eV up, which is the classical barrier to capture without light. Any error in HSE06's gap passes into these energies. This capture is at the level (+1/0), 3.83 eV above the valence-band top and 1.09 eV below the conduction-band bottom. That isn't among the levels above, since the state at a charge of 0 misses being stable by 0.47 eV where it comes nearest. In that state the electron traps itself. It is shared by two La, which close from 4.59 to 4.45 Å and hold 29% and 27% of its orbital.", "With the Fermi level at the valence-band top, the formation energy is 4.11 eV at a charge of 0. By these runs that charge is never stable.", "O₂ is taken as no richer than at 1000 K and 1 bar, and all else is at 0 K.", "HSE06 often makes so wide a gap too narrow, by a few tenths of an eV or, in the widest, by over 2 eV, so levels may lie further from one edge or both than is given, and one just inside the true gap may be missed. The edges' error also passes into the formation energies of charged states, and of those with a shallow or localised carrier.", "The chemical potentials rest on energies at 0 K in r²SCAN, by our DFT code, of the elements, the host and any competing phases, each relaxed within its symmetry and searched for lower magnetic states in small cells. Those phases were picked from lists of known and predicted crystals by earlier calculations and learned potentials' estimates, so one may have been missed. Unmeasured cells that seem to be only the host with a little of the guest weren't counted."], "on HSE06": ["Our DFT code then relaxed the perfect cell and four of the defect's structures in HSE06, on the same lattice. The perfect cell's atoms moved by up to 0.01 Å, which gained 0.01 eV, and the defect's structures were given the same moves beforehand. The valence-band top and the gap of 4.94 eV are HSE06's by our DFT code for the crystal's own cell, whose atoms were relaxed likewise, but on a k-mesh and with its symmetry kept. That widened the gap by 0.02 eV.", "At each structure's end our DFT code searched for a lower electronic state, with the net spin free. The atoms were held in that search, so it can miss a state that is lower only once they have moved. For the states that count it found none more than 0.03 eV lower.", "With r²SCAN, VASP also relaxed the states that are stable or nearly so in a larger supercell, of 160 atoms whose images lie 16.1 Å apart, and corrected them likewise. That changed their energies by +0.09 eV at +1, +0.02 eV at 0 and +0.01 eV at −1. HSE06 wasn't run in that cell, and its energies at those charges are given the same changes. Any other charge takes the change of the nearest one that was repeated without a trapped carrier. Where its own electron is spread and not trapped, that state takes the change of the one without it.", "As the Fermi level rises through the gap, the defect's charge goes from +1 to −1. (+1/−1) lies 3.56 eV above the valence-band top and 1.39 eV below the conduction-band bottom. It takes more than one electron at once (negative U), and there the charge 0 lies 0.38 eV higher.", "Counting from the valence-band top, the study from r²SCAN's energies, in HSE06's gap of 4.92 eV on r²SCAN's structure, has (+1/−1) at 3.37 eV.", "At a charge of +1, it has 3 O at 1.29 Å, where La had 6 O at 2.42 to 2.50 Å (of which 3 O are now 3.87 to 4.16 Å away), and lies 1.6 Å off the site, and one O atom has moved 2.3 Å off its site. At a charge of −1, it has 2 O at 1.30 Å, where La had 6 O at 2.42 to 2.50 Å (of which 4 O are now 3.67 to 4.43 Å away), and lies 1.9 Å off the site.", "The defect's own relaxation in HSE06 gained 0.03 eV at +1, 0.03 eV at 0 and 0.02 eV at −1.", "The following capture's numbers are only for information, and aren't settled, since one of its two states isn't counted as stable. At a charge of −1 the defect can capture a hole from the valence-band top, which frees 3.18 eV. The atoms then rearrange, by 11.7 amu^½ Å in mass-weighted distance, and give 2.59 eV to phonons, so the emission peaks at 0.59 eV. Of that relaxation, 0.32 eV is the correction for the cell's size, mostly for the ions' polarisation beyond it. The motion and its forces are only those within the cell. An atom moves by 1.5 Å or more, even to the nearest copy of the final structure. Any error in HSE06's gap passes into these energies. So this capture's relaxation probably includes a step from one well to another, which one pair of parabolas doesn't describe, and no phonon energy, Huang–Rhys factor, barrier or width is given. This capture is at the level (0/−1), 3.18 eV above the valence-band top and 1.77 eV below the conduction-band bottom. That isn't among the levels above, since the state at a charge of 0 misses being stable by 0.38 eV where it comes nearest. In that state, with one unpaired electron and 70% of the atoms' spin on three La, it has 3 O at 1.29 Å, where La had 6 O at 2.42 to 2.50 Å (of which 3 O are now 3.88 to 4.16 Å away), and lies 1.6 Å off the site, and one O atom has moved 2.4 Å off its site.", "HSE06 often makes so wide a gap too narrow, by a few tenths of an eV or, in the widest, by over 2 eV, so levels may lie further from one edge or both than is given, and one just inside the true gap may be missed."], "on DD-RSH-CAM": ["Our DFT code then relaxed the perfect cell and four of the defect's structures in DD-RSH-CAM, on the same lattice. The perfect cell's atoms moved by up to 0.01 Å, which gained 0.02 eV, and the defect's structures were given the same moves beforehand. The valence-band top and the gap of 6.22 eV are DD-RSH-CAM's by our DFT code for the crystal's own cell, whose atoms were relaxed likewise, but on a k-mesh and with its symmetry kept. That widened the gap by 0.03 eV. DD-RSH-CAM's share of exact exchange falls from 100% at short range to 25% at long range, which is the inverse of the crystal's electronic permittivity, and is half way between at 0.4 Å.", "At each structure's end our DFT code searched for a lower electronic state, with the net spin free. The atoms were held in that search, so it can miss a state that is lower only once they have moved. For the states that count it found none more than 0.03 eV lower.", "With r²SCAN, VASP also relaxed the states that are stable or nearly so in a larger supercell, of 160 atoms whose images lie 16.1 Å apart, and corrected them likewise. That changed their energies by +0.09 eV at +1, +0.02 eV at 0 and +0.01 eV at −1. DD-RSH-CAM wasn't run in that cell, and its energies at those charges are given the same changes. Any other charge takes the change of the nearest one that was repeated without a trapped carrier. Where its own electron is spread and not trapped, that state takes the change of the one without it.", "As the Fermi level rises through the gap, the defect's charge goes from +1 to −1. (+1/−1) lies 4.63 eV above the valence-band top and 1.58 eV below the conduction-band bottom. It takes more than one electron at once (negative U), and there the charge 0 lies 0.16 eV higher.", "Counting from the valence-band top, the study from r²SCAN's energies, in HSE06's gap of 4.9 eV, has (+1/−1) at 3.37 eV. That puts (+1/−1) 1.56 eV below HSE06's conduction-band bottom.", "At a charge of +1, it has 3 O at 1.27 Å, where La had 6 O at 2.41 to 2.49 Å (of which 3 O are now 3.93 to 4.24 Å away), and lies 1.7 Å off the site, and one O atom has moved 2.4 Å off its site. At a charge of −1, it has 2 O at 1.28 Å, where La had 6 O at 2.41 to 2.49 Å (of which 4 O are now 3.74 to 4.48 Å away), and lies 2.0 Å off the site.", "The defect's own relaxation in DD-RSH-CAM gained 0.12 eV at +1, 0.12 eV at 0 and 0.09 eV at −1.", "The following capture's numbers are only for information, and aren't settled, since one of its two states isn't counted as stable. At a charge of −1 the defect can capture a hole from the valence-band top, which frees 4.47 eV. The atoms then rearrange, by 12.2 amu^½ Å in mass-weighted distance, and give 3.07 eV to phonons, so the emission peaks at 1.40 eV. Of that relaxation, 0.34 eV is the correction for the cell's size, mostly for the ions' polarisation beyond it. The motion and its forces are only those within the cell. An atom moves by 1.5 Å or more, even to the nearest copy of the final structure. Any error in DD-RSH-CAM's gap passes into these energies. So this capture's relaxation probably includes a step from one well to another, which one pair of parabolas doesn't describe, and no phonon energy, Huang–Rhys factor, barrier or width is given. This capture is at the level (0/−1), 4.47 eV above the valence-band top and 1.75 eV below the conduction-band bottom. That isn't among the levels above, since the state at a charge of 0 misses being stable by 0.16 eV where it comes nearest. In that state, with one unpaired electron and 69% of the atoms' spin on three La, it has 3 O at 1.27 Å, where La had 6 O at 2.41 to 2.49 Å (of which 3 O are now 3.95 to 4.25 Å away), and lies 1.7 Å off the site, and one O atom has moved 2.5 Å off its site.", "In our tests on oxides of Zn, Cd or main-group metals, DD-RSH-CAM's gap was usually wider than the measured one, in nine of them by 0.7 eV on average. So this gap may be too wide, and levels may lie nearer one edge or both than is given.", "At a charge of −1 it has moved so far that it is really an interstitial beside a vacancy."]}, "run_times": ["HSE06 single point, with a search for lower states, in our DFT code (80 atoms): 20 s on one H100.", "HSE06 relaxation, with a search for lower states, in our DFT code, 5 runs (80 atoms): 1,074 to 1,859 s each on 8 vCPUs (AMD EPYC, Intel Xeon).", "HSE06 band edges of the host in our DFT code (40 atoms): 65 s on 16 vCPUs (Intel Xeon).", "HSE06 relaxation of the host's own cell in our DFT code (40 atoms): 213 s on 8 vCPUs (Intel Xeon).", "HSE06 band edges of the host in our DFT code (40 atoms): 107 s on 8 vCPUs (AMD EPYC).", "DD-RSH-CAM single point, with a search for lower states, in our DFT code, 2 runs (80 atoms): 868 to 1,088 s each on 8 vCPUs (AMD EPYC).", "DD-RSH-CAM relaxation, with a search for lower states, in our DFT code, 5 runs (80 atoms): 1,802 to 4,436 s each on 8 vCPUs (AMD EPYC, Intel Xeon).", "DD-RSH-CAM band edges of the host in our DFT code (40 atoms): 56 s on 16 vCPUs (AMD EPYC).", "DD-RSH-CAM relaxation of the host's own cell in our DFT code (40 atoms): 200 s on 8 vCPUs (AMD EPYC).", "DD-RSH-CAM band edges of the host in our DFT code (40 atoms): 292 s on 8 vCPUs (Intel Xeon).", "HSE06 single point, with a search for lower states, in our DFT code (80 atoms): 683 s on 8 vCPUs (Intel Xeon).", "HSE06 single point of a reference in our DFT code, 2 runs (4 atoms): 24 to 67 s each on 8 vCPUs (AMD EPYC).", "r²SCAN single point, with a search for lower states, in our DFT code, 3 runs (80 atoms): 86 to 125 s each on 8 vCPUs (AMD EPYC, Intel Xeon).", "r²SCAN single point of a reference in our DFT code, 2 runs (4 atoms): 4 to 5 s each on 8 vCPUs (AMD EPYC).", "G₀W₀ of the host in our DFT code (40 atoms): 53 s on 16 vCPUs (AMD EPYC).", "G₀W₀ of a doped supercell in our DFT code, 2 runs (80 atoms): 143 to 145 s each on 16 vCPUs (AMD EPYC)."]}